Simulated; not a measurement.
{"material": "amorphous Al₀.₈Mg₀.₂O₁.₄ on GaN", "family": "amorphous insulators on GaN and silicon carbide", "design": {"channel": "GaN", "host": "Al", "guest": "Mg", "share": 0.2, "nitrogen": 0}, "what": "band alignment of amorphous Al₀.₈Mg₀.₂O₁.₄ on GaN(0001)", "method": "The line-up is the mean of 10 stacks in r²SCAN, and the insulator's edges are the median of 6 vibrating cells in dielectric-dependent PBE0. All were quenched with the learned potential PET-MAD. The channel's edges are HSE06's, with spin–orbit coupling. The code is our DFT code, but for the channel's lattice and spin–orbit shift and the permittivity, which are VASP's. The interfaces are abrupt, with no interlayer. A stack has a gap if r²SCAN gives it over 0.3 eV at its one k-point. The others are averaged in, and the barriers are unsound if they are the majority. VASP is version 6.6.1, in our patched build r9 for the channel, and our patched build r10 for the permittivity. Stacks and cells of the glass are tested by their structures, with limits of our own, and those that fail are left out of the means. A stack fails if no chain of bonds leads through its insulator, if it holds a molecule of N₂, or if it partly crystallised. A cell of the glass fails for either of the last two reasons, and also counts as partly crystallised if neighbouring cations' bond-order vectors q₆ overlap by over 0.5 on average. One with a bond between two anions is also run in r²SCAN on 2×2×2 k-points, and fails unless it has a gap of at least 0.5 eV there. Any that fail several tests are counted under only one. The method's own check against measurements was made without these tests. PET-MAD gives forces in two ways, as the gradient of its energy and by a quicker direct prediction, which needn't agree with it. The glass alone was quenched with the gradient. The stacks, and the glasses in the method's own check against measurements, were quenched with the direct forces. On average, the middles of the stacks' films are 98% as dense as the glass. The optical permittivity is from r²SCAN in VASP.", "check_against_measurements": {"summary": "Barriers for holes were compared with 18 photoemission values from three groups, mostly of simple oxides on GaN. A change of insulator within one group's values was 0.63 eV off, against 1.03 eV for predicting no change, but among the metal oxides alone it was hardly better than predicting no change. Barriers for electrons failed the same check (1.6 eV off, no better than no change), and oxynitrides, the interface's own dipole and the other properties are unchecked.", "properties": {"barrier for holes": {"bar": "missed, with an error in a change of 0.63 eV, where 0.5 was allowed and predicting no change gives 1.03", "least_change_taken_as_resolved": "0.65 eV"}}, "failed": {"barrier for electrons": "an error in a change of 1.63 eV, against a bar of 0.50 and 1.60 for predicting no change"}}, "known_limit": "Against 12 measured cases on GaN and SiC, ten of this method's conduction edges were within about 0.8 eV, as often high as low. MgO's was about 3 eV too low, and that of an oxide of Al and Ti 1.5 eV too high. So a change in the barrier for electrons between insulators was no better than predicting none.", "caveats": ["By our own rule, a cell is partly crystallised if its cations' strongest Bragg peak is over half a perfect crystal's. Glassy ones have 0.15 to 0.4 of it, and some lie between.", "The hybrid's gaps of these glasses can miss those of real films by about 2 eV either way. Silica's is 9.9 eV against a measured 8.9 (Afanas'ev and Stesmans, 2000), and MgO's barriers on GaN are 2.3 eV for holes and 0.1 for electrons, against a measured 1.2 and 2.8 (Supardan and colleagues, 2019)."], "against_photoemission": "This very pair wasn't compared. In the check's Al₂O₃ on GaN, the insulator's conduction edge over the channel's valence edge is 0.13 eV above the median of 3 series of measurements (whose values span 0.8 eV), and the barrier for holes is within 0.1 eV of the median of 2 series of measurements (whose values span 0.8 eV). This design may miss by another amount.", "percent_of_stacks_with_a_gap": 100.0, "channel_gap_ev": 3.154, "values": {"electron_barrier_ev": 2.463, "hole_barrier_ev": 1.297, "insulator_gap_ev": 6.913, "density_g_cm3": 2.905, "optical_permittivity": 2.667}, "standard_errors_of_sampling": {"electron_barrier_ev": 0.126, "hole_barrier_ev": 0.125, "insulator_gap_ev": 0.051, "density_g_cm3": 0.024, "optical_permittivity": 0.012}, "tests_of_the_structures": {"stacks": {"calculated": 10, "passed": 10}, "cells_of_the_glass": {"calculated": 6, "passed": 6}}, "definitions": "The barrier for holes is the channel's valence edge less the insulator's, and that for electrons is the insulator's conduction edge less the channel's. By our own rule, the glass's valence edge passes over one filled level for every 20 anions, which in oxides usually puts it 0.2 to 0.7 eV under the highest, and with nitrogen can put it further. Its conduction edge passes over up to as many empty levels that are spread over fewer than ten atoms.", "run_times": ["r²SCAN and HSE06 on the channel's crystal in our DFT code (4 atoms): 11 s on 16 vCPUs (Intel Xeon).", "melt and quench of the insulator on the channel with PET-MAD, 10 runs (309 atoms): 1,320 to 1,928 s each on 16 vCPUs (AMD EPYC).", "r²SCAN relaxation of the stack in our DFT code, 10 runs (399 atoms): 326 to 770 s each on 16 vCPUs (AMD EPYC, Intel Xeon).", "melt, quench and vibrations of the glass with PET-MAD, on its energy's gradient, 6 runs (120 atoms): 5,809 to 6,019 s each on 4 vCPUs (AMD EPYC).", "r²SCAN relaxation of the glass in our DFT code, 6 runs (120 atoms): 62 to 354 s each on 16 vCPUs (AMD EPYC, Intel Xeon).", "levels of the glass in our DFT code, once with HSE06 and twice with dielectric-dependent PBE0, 6 runs (120 atoms): 157 to 385 s each on 16 vCPUs (AMD EPYC, Intel Xeon)."]}